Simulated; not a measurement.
{"formula": "LaMn3Cr4O12", "space_group": "Im-3", "property": "relaxed structure and formation energy", "method": {"name": "r²SCAN+U (U = 1.7 eV on Mn and 1 eV on Cr)", "program": "dft", "known_error": "On oxides and halides with a U in our tests, it missed measured formation enthalpies by 0.03 eV per atom and volumes by 1% on average. Its competing phases and elements may have used any of our builds. Put on one zero, their energies agreed within 0.13 meV per atom in nine of ten, but about one magnetic run in fifty ended in another state."}, "notes": ["A learned potential took the relaxation's first steps, and DFT finished it. No distortion of lower symmetry was looked for, except any that an order of spins or orbitals brings, so the crystal may be unstable against one.", "The hull is built from a list of measured and predicted phases of these elements, in the same method. Most of those were relaxed by a learned potential and then loosely by DFT, which in a few left the potential's cell as it was.", "The energies of the metals with a U, and of O₂, F₂ and Cl₂, each have a shift that is fitted to measured formation enthalpies.", "The formation energy is relative to double hcp La, Mn's fitted energy, Cr's fitted energy and O₂'s fitted energy.", "Our list of phases has no other structure of this formula, so none was compared.", "The relaxed crystal is itself among the listed phases, one from the Materials Project.", "Its gap is called direct or indirect in the zone of the magnetic cell, which is twice as large as the crystal's primitive cell and folds its bands.", "In our tests on oxides, the gap in r²SCAN with a U missed measured ones by 0.5 eV on average, and was about as often too wide as too narrow.", "r²SCAN+U can choose the wrong magnetic order, or give one to a crystal that really has none."], "caution": "Some of these results are doubtful; see the notes after them.", "structure": {"cell": {"a": 7.409}, "sites": [["La", "2a", 0, 0, 0], ["Mn", "6b", 0, 0.5, 0.5], ["Cr", "8c", 0.25, 0.25, 0.25], ["O", "24g", 0, 0.1772, 0.3098]], "relaxed_in": "r²SCAN+U (U = 1.7 eV on Mn and 1 eV on Cr)", "before_relaxation": {"source": "a calculated one from the Materials Project", "space_group": "Im-3", "cell": {"a": 7.534}, "sites": [["La", "2a", 0, 0, 0], ["Mn", "6b", 0, 0.5, 0.5], ["Cr", "8c", 0.25, 0.25, 0.25], ["O", "24g", 0, 0.1755, 0.3095]]}}, "values": {"formation_energy_eV_per_atom": -2.477, "energy_above_hull_meV_per_atom": 0, "band_gap_eV": 1.87, "gap_is_direct": true, "least_direct_gap_eV": 1.87, "density_g_per_cm3": 5.75, "volume_Å3_per_atom": 10.17, "magnetic_order": "antiferromagnetic", "kind_of_order_is_decided_in_this_method": true, "net_moment_μB_per_formula_unit": 0.0, "dimensions_of_bonding": 3, "is_polar": false, "nearest_neighbours_Å": {"Mn–O": 1.93, "Cr–O": 1.98, "La–O": 2.64}, "neighbours": {"La": "12 O at 2.64 Å [LaO₁₂ icosahedron]", "Mn": "8 O (4 at 1.93 and 4 at 2.78 Å) [MnO₄ square, angles 86 to 94°; 4 more O at 3.31 Å]", "Cr": "6 O at 1.98 Å [CrO₆ octahedron]", "O": "2 Mn at 1.93 and 2.78 Å, 2 Cr at 1.98 Å and 1 La at 2.64 Å"}, "shortest_distances_of_other_pairs_Å": {"La–Cr": 3.21, "Mn–Cr": 3.21, "La–Mn": 3.7, "Mn–Mn": 3.7, "Cr–Cr": 3.7}, "lowest_mixture_of_other_formulas": [{"formula": "LaMn2O5", "space_group": "Pbam", "share_of_atoms": 0.4, "formation_energy_eV_per_atom": -2.631, "structure_is_from": "the Materials Project"}, {"formula": "MnCr2O4", "space_group": "Fd-3m", "share_of_atoms": 0.35, "formation_energy_eV_per_atom": -2.337, "structure_is_from": "the Materials Project"}, {"formula": "Cr2O3", "space_group": "R-3c", "share_of_atoms": 0.25, "formation_energy_eV_per_atom": -2.375, "structure_is_from": "the Materials Project"}], "energy_above_that_mixture_meV_per_atom": -13}, "notes_on_the_results": {"notes": ["Through its 12 O, La shares faces with 8 Cr, edges with 6 Mn, and corners with 12 Mn. Through its 8 O, Mn shares edges with 2 La, 4 Mn and 8 Cr, and corners with 4 La. Through its 6 O, Cr shares faces with 2 La, edges with 6 Mn, and corners with 6 Cr (Cr–O–Cr 139°).", "Occupations of the d shells' natural orbitals, out of 1 for each spin, with U = 1 eV on Cr and 1.7 eV on Mn: Mn, majority 1.00 × 2, 0.99, 0.97, 0.51 and minority 0.27, 0.10, 0.09, 0.05 × 2; Cr, majority 0.98, 0.97 × 2, 0.30 × 2 and minority 0.24 × 2, 0.12, 0.09 × 2.", "The electrons with a U may settle in several states, and this is the lowest that a search found in this cell."]}, "run_times": {"relaxation_and_ground_state": ["r²SCAN+U single point, 15 runs (spin-polarised): from 10 s (20 atoms, 4×4×4 k-mesh, light settings) to 25 s (40 atoms, 3×3×3 k-mesh, light settings) on 4 vCPUs (AMD EPYC), summing to 4.0 min.", "r²SCAN+U single point, 5 runs (spin-polarised): from 12 s (40 atoms, 3×3×3 k-mesh, light settings) to 40 s (40 atoms, 108 k-points) on 16 vCPUs, summing to 93 s.", "r²SCAN+U search for the lowest filling of the orbitals, 2 runs (spin-polarised, light settings): 21 s (40 atoms, 2×2×2 k-mesh) and 55 s (20 atoms, 3×3×3 k-mesh) on 4 vCPUs (AMD EPYC).", "r²SCAN+U relaxation, 3 runs (spin-polarised): from 11 s (20 atoms, 4×4×4 k-mesh, 5 steps) to 17 s (40 atoms, 3×3×3 k-mesh, 5 steps) on 16 vCPUs (AMD EPYC), summing to 40 s.", "r²SCAN+U single point with band energies, 2 runs (40 atoms, 108 k-points, spin-polarised): 22 s (bands at 2 k-points) and 23 s (bands at 15 k-points) on 16 vCPUs (AMD EPYC).", "Together these used 68 vCPU-minutes."]}}